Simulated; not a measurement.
{"formula": "AlTi3N4", "space_group": "Pm-3m", "property": "phonon-limited electrical resistivity", "method": {"name": "Harmonic phonons and their coupling to the electrons by linear response in r²SCAN, without spin–orbit coupling, and then the Boltzmann equation, whose result our own script scales to the converged plasma energy", "program": "dft", "known_error": "In our tests it gave 0.35 to 1.6 times the measured resistivities of 37 compounds, and typically 0.85 times."}, "notes": ["The resistivity is the ordered model's. Scattering by disorder is left out, and can far outweigh the phonons', so the disordered alloy's may be many times higher.", "The mesh of phonons stands for a supercell 13 Å wide. The electrons' smearing of 0.4 eV, with which the phonons were calculated, can hide a weak charge-density wave.", "The wire is a square one along an edge of the cubic cell, whose walls scatter every electron diffusely. Wires in other directions may differ: in our two tests on cubic metals, they gave up to 7% more in NiAl, and about twice as much in ReO₃.", "In our tests on 20 superconductors, λ in r²SCAN was typically 1.5 times the value inferred from experiment."], "caution": "Some of these results are doubtful; see the notes after them.", "values": {"resistivity_300K_microohm_cm": 22, "resistivity_rise_300K_percent_per_K": 0.42, "resistivity_77K_microohm_cm": 2.1, "resistivity_of_8nm_wire_along_best_of_three_axes_300K_microohm_cm": 29, "current_weighted_mean_free_path_300K_nm": 3.7, "drude_lifetime_300K_fs": 4.8, "electronic_thermal_conductivity_by_wiedemann_franz_300K_W_per_m_K": 33, "plasma_energy_eV": 6.7, "root_mean_square_fermi_speed_1e6_m_per_s": 0.66, "states_of_both_spins_at_fermi_level_per_eV_per_atom": 0.37, "electron_phonon_coupling_lambda": 0.73, "transport_electron_phonon_coupling": 1.13, "phonon_energy_below_which_half_of_the_transport_coupling_lies_meV": 23, "phonon_energy_below_which_half_of_the_resistivity_at_77K_lies_meV": 21}, "structure": {"cell": {"a": 4.201}, "sites": [["Al", "1a", 0, 0, 0], ["Ti", "3c", 0, 0.5, 0.5], ["N", "1b", 0.5, 0.5, 0.5], ["N", "3d", 0.5, 0, 0]], "relaxed_in": "r²SCAN", "starting_structure": "an ordered model of a disordered alloy, made by putting other elements into a structure from the Materials Project or the Crystallography Open Database and relaxing it with the learned potential PET-OMat"}, "ground_state": {"method": "r²SCAN", "program": "dft", "energy_above_hull_meV_per_atom": 169, "magnetic_order": "none"}, "notes_on_the_results": {"notes": ["In μΩ cm, the resistivity is 1207 times the transport coupling, λ_tr, over the square of the plasma energy in eV, times 0.87 for how fully 300 K excites the phonons, and times 0.85 for the rest: the current favours the states that scatter least, and the bands change within kT of the Fermi level. The rise with temperature and the value at 77 K are by Ziman's formula, which at 77 K lay 10 to 80% above the full Boltzmann equation in our tests.", "The mean free path isn't scaled to the converged plasma energy, and its convergence with the mesh for the Fermi surface wasn't checked. With an eighth of the points on the mesh for the Fermi surface, the resistivity comes out 15% lower, and the wire's differs by 3%. That is usually mostly the coarser mesh's own error, and no error bar. The full mesh's density of states is within 3% of the converged one. The phonons' own mesh wasn't refined. The phonons were calculated directly at none of the wavevectors that would double the primitive cell, so an instability there could be missed."]}, "run_times": {"this_property": ["r²SCAN single point, 2 runs (8 atoms): 5 s (128 k-points) and 6 s (1,372 k-points) on 4 vCPUs (AMD EPYC).", "r²SCAN relaxation (8 atoms, 500 k-points, 4 steps): 5 s on 4 vCPUs (AMD EPYC).", "r²SCAN DFPT electron–phonon coupling with its ground state, Boltzmann resistivity and Eliashberg equations (8 atoms, 9×9×9 k-mesh, 3×3×3 q-mesh, 20×20×20 fine k- and q-mesh): 22 min on 16 vCPUs (AMD EPYC).", "Together these used 5.9 vCPU-hours."]}}